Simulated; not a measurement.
{"formula": "Ag3PO4", "space_group": "P-43n", "property": "the gap in a hybrid whose exact exchange follows the crystal's screening at every distance", "method": {"name": "a range-separated dielectric-dependent hybrid, starting from the crystal as relaxed in r²SCAN", "program": "dft", "run_in": "DD-RSH-CAM with spin–orbit coupling", "in_general": "DD-RSH-CAM (Chen et al., 2018, Phys. Rev. Materials 2, 073803) has full exact exchange at short range, and at long range a share 1/ε∞, by r²SCAN. Elements beyond Ni bring spin–orbit coupling, except beside some lanthanides. Zero-point motion is omitted. On 37 semiconductors without O or Cu, at measured cells, its mean error was 0.16 eV, and plain HSE06's 0.22. Many oxides' gaps are 0.5 to 1 eV too wide. The DFT code gives the permittivity, the screening and the levels. Our own scripts fit the range, and find the band edges, taking levels between the k-mesh's points from a like hybrid of shorter range."}, "notes": ["The DFT code calculated the crystal as relaxed in r²SCAN, with no atom moved, and made its orbitals self-consistent in the dielectric-dependent hybrid DD-RSH-CAM. Here its share of exact exchange falls from 100% at short range to 24.4% at long range, and the rest is PBE's. The share is half way down when two electrons are 0.34 Å apart.", "The share at long range is the inverse of the electronic permittivity, which by perturbation theory in r²SCAN is 4.10."], "values": {"band_gap_by_DD-RSH-CAM_in_eV": 3.09, "excess_of_the_least_direct_gap_over_the_band_gap_by_DD-RSH-CAM_in_eV": 0.14, "electronic_permittivity_by_r²SCAN": 4.1, "inverse_range_of_the_screening_in_Å⁻¹": 1.42}, "structure": {"cell": {"a": 6.019}, "sites": [["Ag", "6c", 0.25, 0.5, 0], ["P", "2a", 0, 0, 0], ["O", "8e", 0.1488, 0.1488, 0.1488]], "relaxed_in": "r²SCAN", "starting_structure": "a measured one from the Crystallography Open Database"}, "notes_on_the_results": {"notes": ["The inverse range, μ = 1.42 Å⁻¹, is fitted to the screening, as calculated at 924 wavevectors in the random-phase approximation on r²SCAN's bands.", "Band gap in DD-RSH-CAM, with spin–orbit coupling: 3.09 eV, indirect, from M to Γ. The least direct gap is 3.24 eV, at Γ. Without the coupling the band gap is 3.11 eV."]}, "run_times": {"this_calculation": ["r²SCAN DFPT permittivity and Born charges with their ground state (16 atoms, 256 k-points, further k-points of its own for the field's response): 5 s on one H100 GPU.", "RPA@r²SCAN dielectric matrix at one q-point with its ground state (16 atoms, 4 k-points, 910 empty bands, 150 eV screening cutoff): 9 s on 16 vCPUs (AMD EPYC).", "DD-RSH-CAM single point (16 atoms, 5×5×5 k-mesh): 26 s on 16 vCPUs (AMD EPYC).", "DD-RSH-CAM's screened stand-in single point with band energies (16 atoms, 5×5×5 k-mesh, bands at 2 k-points): 1.7 min on 16 vCPUs (Intel Xeon).", "r²SCAN+SOC single point with band energies (16 atoms, 54 k-points, with a search for the band edges over many further k-points): 27 s on 4 vCPUs (AMD EPYC 9R45).", "DD-RSH-CAM+SOC single point (16 atoms, 5×5×5 k-mesh): 4.6 min on 32 vCPUs (AMD EPYC).", "DD-RSH-CAM's screened stand-in+SOC single point with band energies (16 atoms, 5×5×5 k-mesh, bands at 1 k-point): 4.2 min on 32 vCPUs (AMD EPYC).", "Together these used 5.3 vCPU-hours and 5 s of an H100."]}}